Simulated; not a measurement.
{"formula": "CrRuP2", "space_group": "Cmc2_1", "property": "magnetic moments under pressure", "method": {"name": "r²SCAN, from cells of slightly less and more volume with the shape and atoms relaxed, at 0 K", "program": "dft", "known_error": "In our tests of r²SCAN on three strongly magnetic metals, the net moment's fall with pressure was within 12% of the measured one in two of them, but three times too small in YFe₂, and in 29 crystals whose d ln m/d ln V was 1 or more, another meta-GGA found no magnetic order in half, and typically differed by a factor of two in the rest."}, "notes": ["The remaining notes are on the crystal's structure and ground state.", "The crystal's relaxation began in space group Pmc2_1 with 8 atoms in the primitive cell, and didn't keep that symmetry.", "r²SCAN puts the magnetic metals Cr, Fe and Co too low in energy beside many of their compounds, so one that has been made can seem unstable, most of all where that element is among its competing phases.", "r²SCAN can give a metal moments that are too large, or that the real one lacks, and can choose the wrong order."], "caution": "The crystal's structure or ground state is in some doubt; see the notes after the results.", "structure": {"cell": {"a": 6.604, "b": 11.93, "c": 5.476}, "sites": [["Cr", "4a", 0, 0.0222, 0], ["Cr", "4a", 0, 0.4751, 0.491], ["Ru", "8b", 0.2269, 0.2241, 0.0099], ["P", "4a", 0, 0.1639, 0.3229], ["P", "4a", 0, 0.3364, 0.7772], ["P", "8b", 0.2482, 0.0897, 0.6945]], "relaxed_in": "r²SCAN", "starting_structure": "a calculated one, made by putting other elements into a structure from the Materials Project or the Crystallography Open Database and relaxing it with the learned potential PET-OMat"}, "values": {"log_moment_slope_with_log_volume": 1.81, "hydrostatic_bulk_modulus_GPa": 141}, "ground_state": {"method": "r²SCAN", "program": "dft", "energy_above_hull_meV_per_atom": 41, "magnetic_order": "ferrimagnetic", "kind_of_order_is_decided_in_this_method": false}, "notes_on_the_results": {"notes": ["With 2% less and more volume (steps of 0.02 in ln V), and the shape and atoms relaxed, in the same magnetic order, the pressure changes by +2.88 and −2.76 GPa, which is a bulk modulus of 141 GPa. Each 1% of volume changes a by 0.56%, b by 0.16% and c by 0.28%.", "The integral of the spin density's size, which is 0.73 μB per atom, changes by −3.77% when squeezed and by +3.46% when stretched, so d ln m/d ln V is 1.81.", "The remaining notes are on the crystal's structure and ground state.", "The magnetic order is undecided, since the runs disagree on how the lowest states rank.", "Against the structure on which the magnetic orders were first compared, the lowest one's relaxation strains the crystal by up to 1.9% and shifts atoms by up to 0.17 Å."]}, "run_times": {"this_property": ["r²SCAN relaxation in a fixed cell, 8 runs (16 atoms, 420 k-points, spin-polarised): from 38 s (1 step) to 99 s (6 steps) on 16 vCPUs (AMD EPYC), summing to 8.8 min."]}}